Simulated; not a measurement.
{"formula": "HgS", "space_group": "F-43m", "property": "Raman spectrum", "method": {"name": "harmonic modes at Γ, from force constants by displacements in r²SCAN+rVV10", "program": "The DFT code, with our own scripts for the modes and their symmetries", "known_error": "In our tests on 8 metals, half of 23 measured Raman lines were met within 2.1%, but three were 13 to 15% off."}, "notes": ["The lines' areas aren't calculated.", "The k-points can move a metal's low modes far: in our tests a denser mesh raised one by half in one metal, and made a large imaginary one real in another.", "The values leave out spin–orbit coupling.", "The remaining notes are on the crystal's structure and ground state.", "A real form can lie above another if it is made at high pressure or temperature. DFT can also misrank two forms, as r²SCAN puts rutile above anatase, and hcp Co above bcc."], "caution": "Some of these results are doubtful; see the notes after them.", "structure": {"cell": {"a": 5.895}, "sites": [["Hg", "4a", 0, 0, 0], ["S", "4c", 0.25, 0.25, 0.25]], "relaxed_in": "r²SCAN+rVV10", "starting_structure": "a measured one from the Crystallography Open Database"}, "values": {"lines_allowed_by_symmetry": 1, "strongest_line_cm-1": 166, "strongest_line_percent_of_area": null, "strongest_line_efficiency_1e-9_per_cm_per_sr": null, "total_efficiency_1e-9_per_cm_per_sr": null, "lines": [{"frequency_cm-1": 166, "symmetry": "T2", "kinetic_energy_and_motion": "S 86%"}], "optical_modes_by_where_symmetry_allows_them": {"Raman and infrared": "T2"}}, "measured": ["The measured highest zone-centre phonon that isn't an LO mode is about 177 cm⁻¹, by reflectivity, on a film (quoted by Szuszkiewicz et al., Acta Physica Polonica A, 1995).", "A measured frequency includes anharmonicity, which a harmonic one leaves out, and a mode that the measurement doesn't see can lie higher."], "ground_state": {"method": "r²SCAN+rVV10", "program": "dft", "energy_above_hull_meV_per_atom": 42, "magnetic_order": "none"}, "notes_on_the_results": {"notes": ["In r²SCAN+rVV10 the crystal has no gap, so any laser would be in resonance.", "A separate calculation of its harmonic spectrum, by frozen waves, found no imaginary mode at its own wavevectors.", "The remaining notes are on the crystal's structure and ground state.", "The crystal lies 42 meV per atom above another structure of this formula, a measured one (COD 9012082) in space group P3_221.", "The ground state's bands, in r²SCAN+rVV10, touch or overlap only slightly, and that functional can close a real gap."]}, "run_times": {"this_property": ["r²SCAN+rVV10 finite-difference Γ-point phonons with their ground state (2 atoms, 16×16×16 k-mesh): 20 s on 16 vCPUs (AMD EPYC)."]}}